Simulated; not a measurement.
{"formula": "Sr2MoO4", "space_group": "Pbca", "property": "phonon spectrum", "method": {"name": "harmonic phonons by finite displacements in r²SCAN+U", "program": "Our DFT code for the forces and phonopy 4.13 for the interpolation, with our own scripts for the force constants and sums", "known_error": "In our tests of r²SCAN, 11 of 136 crystals with a measured structure had an imaginary mode, and in 7 crystals whose lowest mode was at 20i to 73i cm⁻¹, VASP's lay within 9 cm⁻¹ of it."}, "notes": ["The force constants are from frozen waves at 8 distinct wavevectors, on a superlattice that is at least 11 Å across.", "The LO–TO splitting is from Born charges and ε∞ found by perturbation theory in our DFT code with PBEsol+U, on the crystal as relaxed in PBEsol+U, with a U of 4.38 eV on Mo, so the longitudinal modes and the highest frequency are less sure than the rest.", "The zone's boundary is listed only where a wave doubles the cell.", "The dispersion's lines are in the reciprocal axes of the conventional cell, and run from Γ up to the wave that doubles the primitive cell. A point with * is interpolated, which is least sure for the lowest branches, and can make a real mode imaginary. At ζ = 0 the longitudinal modes have their shift for that direction.", "A negative frequency is an imaginary one.", "Wavevectors q are in the reciprocal axes of the conventional cell.", "The remaining notes are on the crystal's structure and ground state.", "The crystal's structure is within 0.1 Å of space group Cmce.", "The gap in r²SCAN+U may be too narrow, but a U on Mo or W can also open a gap in a crystal that is really a metal.", "r²SCAN+U can choose the wrong magnetic order, or give one to a crystal that really has none."], "caution": "Some of these results are doubtful; see the notes after them.", "values": {"has_imaginary_modes": null, "highest_frequency_cm-1": 811, "optical_frequencies_at_gamma_cm-1": [-2, 64, 67, 68, 72, 73, 94, 94, 106, 107, 114, 116, 116, 122, 122, 123, 125, 128, 130, 132, 133, 133, 149, 150, 150, 167, 169, 169, 174, 179, 186, 188, 194, 195, 206, 220, 220, 221, 223, 224, 230, 238, 243, 245, 249, 261, 262, 293, 294, 323, 324, 342, 345, 352, 355, 361, 362, 366, 368, 369, 373, 373, 379, 380, 410, 471, 484, 485, 533, 533, 588, 589, 597, 598, 598, 613, 650, 717, 718, 811, 811], "frequencies_at_zone_boundary_cm-1": {"q = (0, 1/2, 0)": [41, 41, 41, 41, 52, 52, 72, 72, 85, 85, 98, 98, 108, 108, 113, 113, 119, 119, 122, 122, 124, 124, 144, 144, 148, 148, 153, 153, 154, 154, 159, 159, 186, 186, 195, 195, 203, 203, 219, 219, 229, 229, 232, 232, 240, 240, 252, 252, 257, 257, 293, 293, 324, 324, 343, 343, 352, 352, 363, 363, 364, 364, 371, 371, 377, 377, 415, 415, 488, 488, 532, 532, 588, 588, 597, 597, 604, 604, 663, 663, 718, 718, 811, 811], "q = (0, 0, 1/2)": [56, 56, 69, 69, 79, 79, 86, 86, 95, 95, 96, 96, 100, 100, 114, 114, 119, 119, 136, 136, 143, 143, 156, 156, 160, 160, 166, 166, 176, 176, 181, 181, 181, 181, 188, 188, 218, 218, 220, 220, 238, 238, 241, 241, 241, 241, 248, 248, 285, 285, 296, 296, 309, 309, 315, 315, 330, 330, 333, 333, 385, 385, 388, 388, 401, 401, 406, 406, 477, 477, 535, 535, 545, 545, 561, 561, 665, 665, 667, 667, 784, 784, 788, 788], "q = (0, 1/2, 1/2)": [61, 61, 61, 61, 84, 84, 84, 84, 94, 94, 94, 94, 112, 112, 112, 112, 127, 127, 127, 127, 149, 149, 149, 149, 160, 160, 160, 160, 178, 178, 178, 178, 181, 181, 181, 181, 226, 226, 226, 226, 234, 234, 234, 234, 246, 246, 246, 246, 287, 287, 287, 287, 315, 315, 315, 315, 330, 330, 330, 330, 385, 385, 385, 385, 402, 402, 402, 402, 508, 508, 508, 508, 555, 555, 555, 555, 666, 666, 666, 666, 786, 786, 786, 786], "q = (1/2, 0, 0)": [67, 67, 78, 78, 89, 89, 100, 100, 108, 108, 111, 111, 113, 113, 114, 114, 131, 131, 136, 136, 152, 152, 152, 152, 154, 154, 168, 168, 178, 178, 188, 188, 191, 191, 200, 200, 211, 211, 224, 224, 231, 231, 233, 233, 239, 239, 262, 262, 281, 281, 287, 287, 322, 322, 326, 326, 329, 329, 334, 334, 374, 374, 388, 388, 390, 390, 397, 397, 477, 477, 536, 536, 539, 539, 561, 561, 667, 667, 669, 669, 783, 783, 786, 786], "q = (1/2, 1/2, 0)": [72, 72, 72, 72, 95, 95, 95, 95, 105, 105, 105, 105, 124, 124, 124, 124, 132, 132, 132, 132, 149, 149, 149, 149, 160, 160, 160, 160, 182, 182, 182, 182, 194, 194, 194, 194, 218, 218, 218, 218, 230, 230, 230, 230, 252, 252, 252, 252, 282, 282, 282, 282, 323, 323, 323, 323, 335, 335, 335, 335, 374, 374, 374, 374, 398, 398, 398, 398, 506, 506, 506, 506, 554, 554, 554, 554, 668, 668, 668, 668, 784, 784, 784, 784], "q = (1/2, 0, 1/2)": [78, 78, 78, 78, 88, 88, 88, 88, 93, 93, 93, 93, 117, 117, 117, 117, 128, 128, 128, 128, 148, 148, 148, 148, 151, 151, 151, 151, 173, 173, 173, 173, 203, 203, 203, 203, 233, 233, 233, 233, 251, 251, 251, 251, 255, 255, 255, 255, 270, 270, 270, 270, 293, 293, 293, 293, 343, 343, 343, 343, 385, 385, 385, 385, 420, 420, 420, 420, 506, 506, 506, 506, 557, 557, 557, 557, 592, 592, 592, 592, 790, 790, 790, 790], "q = (1/2, 1/2, 1/2)": [84, 84, 84, 84, 87, 87, 87, 87, 93, 93, 93, 93, 111, 111, 111, 111, 134, 134, 134, 134, 138, 138, 138, 138, 152, 152, 152, 152, 183, 183, 183, 183, 202, 202, 202, 202, 238, 238, 238, 238, 247, 247, 247, 247, 257, 257, 257, 257, 263, 263, 263, 263, 290, 290, 290, 290, 347, 347, 347, 347, 391, 391, 391, 391, 410, 410, 410, 410, 515, 515, 515, 515, 553, 553, 553, 553, 592, 592, 592, 592, 790, 790, 790, 790]}, "dispersion_cm-1": {"(ζ, 0, 0)": {"ζ = 0": [-2, 0, 0, 0, 64, 67, 68, 72, 73, 94, 94, 106, 111, 114, 116, 116, 122, 123, 125, 128, 130, 132, 133, 133, 149, 150, 150, 167, 169, 169, 174, 176, 179, 186, 188, 194, 195, 206, 220, 220, 223, 224, 227, 238, 243, 245, 246, 249, 261, 263, 293, 294, 324, 342, 345, 352, 355, 355, 361, 366, 368, 369, 373, 373, 374, 379, 380, 410, 471, 484, 485, 533, 533, 589, 597, 598, 598, 613, 650, 717, 718, 725, 811, 811], "ζ = 1/4*": [47, 55, 60, 68, 73, 82, 89, 90, 94, 100, 100, 104, 109, 117, 119, 122, 123, 128, 133, 134, 135, 142, 148, 153, 160, 161, 163, 164, 166, 170, 170, 172, 178, 179, 197, 202, 203, 205, 215, 222, 222, 227, 230, 237, 242, 246, 256, 258, 260, 269, 297, 305, 318, 322, 336, 338, 339, 345, 353, 356, 365, 372, 377, 381, 381, 388, 391, 407, 472, 482, 501, 533, 541, 554, 583, 586, 621, 621, 693, 704, 728, 750, 806, 807], "ζ = 1/2": [67, 67, 78, 78, 89, 89, 100, 100, 108, 108, 111, 111, 113, 113, 114, 114, 131, 131, 136, 136, 152, 152, 152, 152, 154, 154, 168, 168, 178, 178, 188, 188, 191, 191, 200, 200, 211, 211, 224, 224, 231, 231, 233, 233, 239, 239, 262, 262, 281, 281, 287, 287, 322, 322, 326, 326, 329, 329, 334, 334, 374, 374, 388, 388, 390, 390, 397, 397, 477, 477, 536, 536, 539, 539, 561, 561, 667, 667, 669, 669, 783, 783, 786, 786]}, "(0, ζ, 0)": {"ζ = 0": [-2, 0, 0, 0, 64, 67, 68, 72, 73, 94, 94, 106, 107, 114, 116, 116, 122, 122, 123, 125, 128, 130, 132, 133, 133, 149, 150, 150, 167, 169, 169, 174, 179, 188, 194, 195, 205, 206, 220, 220, 221, 223, 224, 230, 238, 243, 245, 249, 261, 264, 293, 294, 323, 324, 342, 345, 352, 355, 361, 362, 366, 368, 369, 373, 373, 379, 410, 419, 484, 485, 533, 533, 588, 589, 597, 598, 598, 613, 650, 657, 717, 718, 811, 811], "ζ = 1/4*": [21, 21, 29, 43, 56, 58, 67, 70, 73, 94, 100, 103, 108, 114, 115, 116, 119, 121, 122, 123, 127, 130, 133, 136, 139, 143, 150, 150, 161, 164, 170, 171, 183, 183, 190, 196, 209, 209, 209, 221, 224, 227, 229, 234, 238, 240, 247, 251, 260, 261, 293, 293, 323, 324, 342, 345, 352, 354, 362, 362, 365, 366, 370, 372, 374, 378, 411, 418, 486, 487, 532, 532, 588, 589, 597, 598, 600, 609, 657, 660, 717, 718, 811, 811], "ζ = 1/2": [41, 41, 41, 41, 52, 52, 72, 72, 85, 85, 98, 98, 108, 108, 113, 113, 119, 119, 122, 122, 124, 124, 144, 144, 148, 148, 153, 153, 154, 154, 159, 159, 186, 186, 195, 195, 203, 203, 219, 219, 229, 229, 232, 232, 240, 240, 252, 252, 257, 257, 293, 293, 324, 324, 343, 343, 352, 352, 363, 363, 364, 364, 371, 371, 377, 377, 415, 415, 488, 488, 532, 532, 588, 588, 597, 597, 604, 604, 663, 663, 718, 718, 811, 811]}, "(0, 0, ζ)": {"ζ = 0": [-2, 0, 0, 0, 64, 67, 68, 72, 73, 94, 94, 107, 108, 114, 116, 116, 122, 122, 123, 125, 128, 130, 132, 133, 133, 149, 150, 167, 169, 169, 174, 176, 179, 186, 188, 194, 195, 206, 220, 221, 223, 223, 224, 230, 242, 245, 249, 261, 263, 275, 293, 294, 323, 324, 342, 352, 355, 361, 362, 364, 366, 368, 373, 373, 379, 380, 402, 410, 471, 484, 485, 533, 533, 588, 589, 598, 598, 613, 650, 717, 718, 731, 811, 811], "ζ = 1/4*": [45, 49, 54, 66, 70, 74, 82, 82, 84, 84, 97, 103, 103, 110, 111, 118, 120, 120, 130, 132, 135, 136, 144, 149, 150, 156, 159, 162, 165, 167, 173, 179, 182, 184, 187, 188, 193, 203, 213, 225, 232, 235, 235, 236, 236, 247, 256, 263, 272, 282, 293, 306, 309, 313, 326, 327, 338, 343, 352, 356, 367, 377, 384, 387, 387, 395, 405, 409, 472, 482, 502, 533, 541, 560, 584, 586, 615, 616, 694, 704, 729, 754, 807, 808], "ζ = 1/2": [56, 56, 69, 69, 79, 79, 86, 86, 95, 95, 96, 96, 100, 100, 114, 114, 119, 119, 136, 136, 143, 143, 156, 156, 160, 160, 166, 166, 176, 176, 181, 181, 181, 181, 188, 188, 218, 218, 220, 220, 238, 238, 241, 241, 241, 241, 248, 248, 285, 285, 296, 296, 309, 309, 315, 315, 330, 330, 333, 333, 385, 385, 388, 388, 401, 401, 406, 406, 477, 477, 535, 535, 545, 545, 561, 561, 665, 665, 667, 667, 784, 784, 788, 788]}}, "density_of_states": {"bin_width_cm-1": 50, "percent_of_modes": [1, 12, 16, 14, 12, 8, 8, 8, 3, 2, 4, 3, 2, 2, 1, 3, 1], "percent_imaginary": "<0.1"}, "mean_frequency_cm-1": null, "zero_point_energy_meV_per_atom": null, "vibrational_entropy_J_per_K_mol_atoms": null, "isochoric_heat_capacity_J_per_K_mol_atoms": null}, "structure": {"cell": {"a": 5.646, "b": 12.471, "c": 5.756}, "sites": [["Sr", "8c", -0.0004, 0.1442, 0.4887], ["Mo", "4a", 0, 0, 0], ["O", "8c", -0.0011, 0.6621, 0.4638], ["O", "8c", 0.2452, 0.5112, 0.7448]], "relaxed_in": "r²SCAN+U (U = 2.7 eV on Mo)", "starting_structure": "a calculated one from the Alexandria database"}, "ground_state": {"method": "r²SCAN+U", "program": "our DFT code", "energy_above_hull_meV_per_atom": 0, "magnetic_order": "antiferromagnetic"}, "notes_on_the_results": {"notes": ["It isn't settled whether any mode is imaginary. The lowest calculated mode is 2i cm⁻¹ at Γ. That mode's stiffness is within the calculation's noise of zero. It has 71% of its kinetic energy on O and 29% on Sr. O moves furthest.", "The optical frequencies at Γ are without the shift of the longitudinal modes, which takes none above the highest.", "The sums over the modes don't count as values, since they need every mode to be real, which is in doubt. The sums over the zone give a mean frequency of 289 cm⁻¹, a zero-point energy of 53.8 meV per atom, and at 298 K an entropy of 24.6 and a heat capacity of 20.6 J/(K·mol of atoms). The lowest gap in the spectrum runs from 421 to 471 cm⁻¹.", "The forces are those of its calculated antiferromagnetic order at 0 K.", "The remaining notes are on the crystal's structure and ground state.", "Against the structure on which the magnetic orders were first compared, the lowest one's relaxation strains the crystal by up to 1.9% and shifts atoms by up to 0.06 Å."]}, "run_times": {"this_property": ["Our DFT code, r²SCAN+U single point, 103 runs (spin-polarised): from 34 s (28 atoms, 64 k-points) to 2.8 min (56 atoms, 32 k-points) on 16 vCPUs (AMD EPYC), summing to 2.7 h.", "Our DFT code, PBEsol+U single point, 2 runs (28 atoms, 24 k-points, spin-polarised): 25 to 31 s each on 4 vCPUs (AMD EPYC).", "Our DFT code, PBEsol+U search for the lowest filling of the orbitals (28 atoms, 8 k-points, spin-polarised, light settings): 2.8 min on 4 vCPUs (AMD EPYC).", "Our DFT code, PBEsol+U relaxation, 2 runs (28 atoms, spin-polarised): 30 s (100 k-points, 2 steps) and 31 s (24 k-points, 9 steps) on 16 vCPUs (AMD EPYC).", "Our DFT code, PBEsol+U single point with band energies, 4 runs (28 atoms, 100 k-points, spin-polarised): from 24 s (bands at 10 k-points) to 45 s (bands at 77 k-points) on 16 vCPUs (AMD EPYC), summing to 2.2 min.", "Our DFT code, PBEsol+U DFPT permittivity and Born charges with their ground state (28 atoms, 60 k-points, further k-points of its own for the field's response, spin-polarised): 2.8 min on 16 vCPUs (AMD EPYC).", "phonopy, phonon spectrum and thermal properties from given force constants (28 atoms): 5 s on 4 vCPUs (AMD EPYC).", "phonopy, phonon density of states from given force constants (28 atoms): 2 s on 4 vCPUs (AMD EPYC).", "phonopy, phonon dispersion from given force constants (28 atoms): 2 s on 4 vCPUs (AMD EPYC).", "Together these used 45 vCPU-hours."]}}